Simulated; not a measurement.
{"formula": "Ag2Ga2TeS3", "space_group": "C2", "property": "Pockels effect", "method": {"name": "r²SCAN perturbation theory for χ⁽²⁾, the Raman tensors, the Born charges and the vibrations at Γ, in a clamped cell at 0 K and at low optical frequency", "program": "The DFT code, with our own scripts for combining those by Veithen, Gonze and Ghosez's formula", "known_error": "In our tests on three crystals whose gaps in r²SCAN are under 1.5 eV, CdSe's r was 0.9 times the measured one, GaAs's 1.4 times, and CuCl's had the wrong sign."}, "notes": ["r is in Voigt's notation, with x along a, y along b and z normal to both. Symmetry gives the entries that aren't listed, and all change sign in the inverted crystal.", "Each largest value is over all polarisations of the light and directions of the field. The field's sense, which isn't given, is the one that makes r positive, and its parts' signs follow that.", "A field E changes the refractive index n by −n³rE/2.", "The electrons' and the ions' parts are given for the six largest entries only.", "The values leave out spin–orbit coupling.", "The remaining notes are on the crystal's structure and ground state.", "r²SCAN puts Cu's and Ag's filled d levels too high, so such a compound's gap is typically 0.6 to 1.1 eV too narrow, and can close."], "structure": {"cell": {"a": 12.124, "b": 5.797, "c": 6.044, "beta": 117.53}, "sites": [["Ag", "4c", 0.143, 0, 0.8735], ["Ga", "4c", 0.1292, 0.4557, 0.3928], ["Te", "2a", 0, 0.703, 0], ["S", "2b", 0, 0.2462, 0.5], ["S", "4c", 0.2492, 0.7123, 0.7033]], "relaxed_in": "r²SCAN", "starting_structure": "a calculated one, made by putting other elements into a structure from the Materials Project or the Crystallography Open Database and relaxing it with the learned potential PET-OMat"}, "values": {"largest_r_pm_per_V": 5.79, "largest_n3r_pm_per_V": 112, "largest_n3r_over_the_permittivity_along_the_field_pm_per_V": 10.9, "of_the_largest_r": {"light_polarised": "at θ = 44° from z and φ = 62° from x", "field": "at θ = 46° from z and φ = 61° from x", "electrons_part_pm_per_V": 4.29, "ions_part_pm_per_V": 1.5, "clamped_permittivity_along_the_field": 10.3, "vibrations_that_give_most": [{"frequency_cm-1": 202, "part_pm_per_V": 0.58, "kinetic_energy": "41% on S, 37% on Ga and 19% on Te"}, {"frequency_cm-1": 285, "part_pm_per_V": 0.47, "kinetic_energy": "83% on S and 17% on Ga"}, {"frequency_cm-1": 201, "part_pm_per_V": 0.34, "kinetic_energy": "79% on S and 12% on Ag"}]}, "r_pm_per_V": {"r32": -3.47, "r43": -3.36, "r52": -2.77, "r63": -2.68, "r41": -2.65, "r22": -1.8, "r12": 1.48, "r61": 0.76}, "electrons_parts_pm_per_V": {"r32": -2.3, "r43": -2.42, "r52": -1.97, "r63": -2.06, "r41": -1.93, "r22": -1.63}, "ions_parts_pm_per_V": {"r32": -1.17, "r43": -0.94, "r52": -0.81, "r63": -0.63, "r41": -0.72, "r22": -0.17}, "refractive_indices_for_light_polarised": {"at θ = 85° from z and φ = 180° from x": 2.618, "along b": 2.655, "at θ = 5° from z and φ = 0° from x": 2.716}}, "ground_state": {"method": "r²SCAN", "program": "dft", "energy_above_hull_meV_per_atom": 25, "magnetic_order": "none"}, "notes_on_the_results": {"notes": ["The electrons' response keeps r²SCAN's own gap, which is about 1.3 eV on its k-mesh, though a mesh can miss the band edges. The cell is clamped, as above its acoustic resonances, so the part that a piezoelectric strain adds is left out.", "The product n³r is largest for about the same light and field as r.", "The ratio of n³r to the clamped permittivity along the field is largest for about the same light and field as r."]}, "run_times": {"this_property": ["r²SCAN DFPT Raman tensors and χ⁽²⁾ with their ground state (8 atoms, 4×4×4 k-mesh, 9×9×9 k-mesh for the density and further k-points of its own for the field's response): 14 min on 16 vCPUs (AMD EPYC).", "r²SCAN DFPT Γ-point phonons, permittivity and Born charges with their ground state (8 atoms, 120 k-points, 8×8×8 k-mesh for the density and further k-points of its own for the field's response): 99 s on 16 vCPUs (AMD EPYC).", "Together these used 4.2 vCPU-hours."]}}